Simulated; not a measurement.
{"material": "amorphous Si oxynitride with 51% N", "nominal_atomic_percent": {"N": 31.34, "O": 30.11, "Si": 38.56}, "how_its_cells_were_made": "The learned potential PET-MAD-S 1.6 cooled 6 melts of about 98 atoms (starting temperature 3900 to 4500 K) at 85 to 99 K/ps, with its pressure corrected to DFT's, to 45% of their starting temperature, and then to 300 K in a few ps. VASP, in r²SCAN+rVV10 without spin, then relaxed each glass's atoms and volume at 0 K. Springs kept the hot anions from pairing. So fast a quench leaves more disorder than a real glass has, and the composition may really crystallise or unmix.", "cell": "Number 1 of 6. One cell's values scatter about the glass's.", "atoms_in_the_cell": {"N": 32, "O": 30, "Si": 39}, "structure": {"method": "A learned potential's quench, last relaxed in r²SCAN+rVV10 by our DFT code.", "cubic_cell_side_angstrom": 10.591, "positions_angstrom": {"N": [[1.42, 2.03, 4.11], [2.98, 1.2, 2.29], [3.81, 6.64, 2.51], [3.5, 0.02, 5.12], [4.29, 2.21, 10.37], [5.34, 10.55, 0.75], [6.91, 4.02, 4.67], [8.09, 1.12, 1.19], [4.94, 0.99, 7.58], [9.37, 3.7, 6.29], [5.53, 9.19, 8.83], [1.25, 8.17, 2.09], [2.15, 1.61, 8.39], [7.71, 8.97, 4.9], [8.2, 5.08, 8.5], [4.76, 6.63, 8.59], [5.7, 2.3, 2.3], [8.46, 6.15, 5.9], [3.21, 10.27, 9.63], [4.66, 4.56, 3.77], [1.76, 5.75, 3.52], [9.95, 2.58, 8.44], [6.19, 0.35, 5.04], [4.95, 8.87, 3.54], [6.83, 3.56, 0.01], [9.66, 4.93, 3.73], [9.41, 4.64, 0.46], [0.99, 10.19, 4.04], [9.0, 0.83, 4.18], [4.71, 7.93, 0.5], [7.02, 6.41, 10.46], [0.24, 5.17, 8.52]], "O": [[8.17, 3.41, 2.4], [1.23, 3.49, 10.24], [7.14, 10.08, 2.64], [2.62, 8.09, 4.48], [6.9, 7.42, 7.16], [4.96, 3.9, 8.5], [7.04, 0.7, 9.44], [10.43, 7.58, 4.17], [0.6, 0.81, 10.14], [2.8, 3.8, 2.1], [0.74, 9.75, 8.07], [0.69, 5.74, 5.93], [2.76, 5.06, 7.49], [0.35, 8.34, 10.07], [7.67, 9.09, 0.23], [9.64, 9.61, 2.33], [1.49, 7.36, 7.83], [7.31, 9.93, 7.17], [9.39, 7.69, 8.02], [4.66, 2.41, 5.05], [8.1, 1.44, 6.58], [4.6, 8.37, 6.32], [6.72, 7.48, 2.18], [6.24, 6.74, 4.59], [5.07, 5.35, 6.34], [0.06, 1.12, 6.21], [4.65, 5.09, 0.16], [9.31, 7.26, 1.2], [1.06, 6.06, 0.46], [0.3, 3.07, 2.03]], "Si": [[3.75, 1.29, 8.92], [4.57, 9.42, 10.27], [8.53, 4.57, 5.06], [1.8, 2.59, 2.54], [6.28, 0.01, 8.2], [0.31, 5.99, 4.36], [5.16, 3.65, 10.11], [0.8, 2.23, 9.31], [0.28, 8.25, 8.46], [5.57, 3.09, 3.86], [2.42, 0.59, 3.88], [8.31, 6.53, 7.59], [5.08, 7.74, 2.22], [0.36, 4.86, 10.23], [9.62, 4.08, 2.17], [8.59, 0.23, 2.63], [5.35, 7.96, 7.71], [9.53, 2.08, 6.84], [5.26, 6.52, 10.24], [1.35, 5.81, 7.39], [0.21, 8.92, 3.25], [4.48, 1.37, 1.35], [7.44, 7.43, 5.43], [0.08, 0.97, 4.58], [9.57, 4.18, 7.92], [2.35, 7.29, 3.07], [0.31, 7.48, 0.83], [3.9, 8.95, 4.93], [4.35, 5.19, 7.74], [7.88, 4.9, 10.21], [1.64, 0.05, 9.09], [7.75, 0.08, 5.72], [7.73, 7.61, 0.89], [5.71, 5.24, 4.89], [3.28, 5.08, 2.98], [7.21, 2.58, 1.41], [4.79, 0.98, 5.81], [7.06, 0.01, 0.34], [6.39, 9.63, 3.97]]}}, "density": {"method": "The volume that VASP's r²SCAN+rVV10 gave after the learned potential's quench.", "known_error": "It was 4% from the measured density (root mean square) in 45 oxide glasses and dense films.", "g_per_cm3": 2.83}, "thermal_conductivity": {"method": "Calculated by the harmonic theory of Allen and Feldman, in r²SCAN+rVV10 without spin, by our plane-wave PAW DFT code. That relaxed the cell's atoms again at its volume, to 0.003 eV/Å, and found its force constants by perturbation theory, at 500 eV and Γ. They were interpolated to 4×4×4 wavevectors, with the long-ranged forces of the Born charges. A mode's diffusivity sums its couplings to the others by the heat flux, and we gave that sum's delta function a Gaussian's standard deviation of 1.8 meV, which is four spacings of the lower half of the modes. The modes have Bose–Einstein statistics, and the structure is frozen at every temperature. Anharmonicity, the long free paths of sound waves, any electrons' heat and a film's interfaces are left out.", "known_error": "It usually reads low, and it failed its check on films. For about 55 bulk oxide glasses at room temperature, it gave a median 0.8 of the measured value, and 0.65 to 1.1 for eight in ten. About a quarter of those were measured as diffusivities, which we multiplied by our own heat capacities. For 19 oxide and nitride films the median was 0.8 too, but that range was 0.5 to 1.6, and it predicted the changes between one laboratory's films no better than assuming none. In–Zn and In–Ga–Zn oxides read 0.45 to 0.75, and no oxide of Hf or Zr could be checked. Other temperatures are nearly unchecked, and the cold values can be much lower still, as Si₃N₄'s was at 100 K.", "cautions": ["Some of these results are doubtful; see the notes after them."], "at_300_k_w_per_m_k": 1.17, "along_x_y_and_z_at_300_k_w_per_m_k": [1.12, 1.23, 1.17], "by_temperature_w_per_m_k": {"100 K": 0.448, "150 K": 0.706, "200 K": 0.905, "250 K": 1.06, "300 K": 1.17, "400 K": 1.33, "500 K": 1.43, "600 K": 1.5}, "notes_on_the_results": {"cautions": ["In this cell, halving or doubling the Gaussian changes the value at 100 K by 11%."]}}, "dielectric_response": {"method": "Perturbation theory in r²SCAN+rVV10 by our DFT code, on a shifted 2×2×2 mesh, with the ions' part from the harmonic modes at Γ. One soft mode can dominate that part in a cell.", "known_error": "These weren't themselves checked against measurements. In 356 oxide cells both constants were a median 2% above those of a method in VASP, whose static constant erred by about 25% against measured oxides. That one was 1.6 to 1.8 times too high for five of nine films with much La or Zr, and only 0.4 to 0.6 of the four highest measured constants, those of Nb₂O₅, SrTa₂O₆, LaLuO₃ and a bismuth borate.", "electronic_dielectric_constant": 3.19, "static_dielectric_constant": 6.34, "mean_born_charges_e": {"N": -2.22, "O": -1.85, "Si": 3.25}}, "run_times": ["r²SCAN+rVV10 relaxation, perturbation theory with a field and Allen–Feldman sums in our DFT code (101 atoms): 339 s on 16 vCPUs (AMD EPYC)."]}